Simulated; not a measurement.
{"material": "amorphous Al₀.₇Ti₀.₃O₁.₄₁N₀.₁₆ on GaN", "family": "amorphous insulators on GaN and silicon carbide", "design": {"channel": "GaN", "host": "Al", "guest": "Ti", "share": 0.3, "nitrogen": 0.1}, "what": "one periodic stack of amorphous Al₀.₇Ti₀.₃O₁.₄₁N₀.₁₆ and GaN(0001), with two interfaces", "formula": "Al35Ga120Ti15H18N129O78", "method": "Quenched from the melt with the learned potential PET-MAD, and partly relaxed in r²SCAN with the channel's inner planes held. The barriers use this stack's line-up, HSE06 edges for the channel, and dielectric-dependent PBE0 edges for the vibrating glass. The channel is two mirrored halves, whose backs are capped with hydrogen and face each other across a gap.", "check_against_measurements": {"summary": "Barriers for holes were compared with 18 photoemission values from three groups, mostly of simple oxides on GaN. A change of insulator within one group's values was 0.63 eV off, against 1.03 eV for predicting no change, but among the metal oxides alone it was hardly better than predicting no change. Barriers for electrons failed the same check (1.6 eV off, no better than no change), and oxynitrides, the interface's own dipole and the other properties are unchecked.", "properties": {"barrier for holes": {"bar": "missed, with an error in a change of 0.63 eV, where 0.5 was allowed and predicting no change gives 1.03", "least_change_taken_as_resolved": "0.65 eV"}}, "failed": {"barrier for electrons": "an error in a change of 1.63 eV, against a bar of 0.50 and 1.60 for predicting no change"}}, "known_limit": "Against 12 measured cases on GaN and SiC, ten of this method's conduction edges were within about 0.8 eV, as often high as low. MgO's was about 3 eV too low, and that of an oxide of Al and Ti 1.5 eV too high. So a change in the barrier for electrons between insulators was no better than predicting none.", "caveats": ["By our own rule, a cell is partly crystallised if its cations' strongest Bragg peak is over half a perfect crystal's. Glassy ones have 0.15 to 0.4 of it, and some lie between.", "The hybrid's gaps of these glasses can miss those of real films by about 2 eV either way. Silica's is 9.9 eV against a measured 8.9 (Afanas'ev and Stesmans, 2000), and MgO's barriers on GaN are 2.3 eV for holes and 0.1 for electrons, against a measured 1.2 and 2.8 (Supardan and colleagues, 2019)."], "why_null": "On GaN, this method put the conduction edge about 3 eV too low for MgO, and 1.5 eV too high for an oxide of Al and Ti, so it gives no barrier for electrons for insulators like those.", "against_photoemission": "This very pair wasn't compared. In the check's Al₀.₆₄Ti₀.₃₆O₁.₆₈ on GaN, the insulator's conduction edge over the channel's valence edge is 1.55 eV above one group's measured value, and the barrier for holes is 0.66 eV above one group's measured value. Nitrogen moves the valence edge, and this design may miss by another amount.", "quench_ps": 13.8, "partly_crystallised": false, "strongest_bragg_peak_of_the_cations": 0.234, "barriers_ev": {"electrons": null, "holes": 0.649}, "r2scan_gap_at_one_k_point_ev": 1.544, "largest_force_left_ev_angstrom": 0.052, "structure_from_learned_potential": {"lattice_angstrom": [[9.567, 5.524, 0.0], [-9.567, 5.524, 0.0], [0.0, 0.0, 46.087]], "sites_fractional": [["Ga", 0.9938, 0.495, 0.6106], ["Ga", 0.1617, 0.8343, 0.6102], ["Ga", 0.9957, 0.997, 0.6068], ["Ga", 0.1597, 0.3297, 0.6079], ["Ga", 0.3291, 0.6723, 0.611], ["Ga", 0.3268, 0.1685, 0.6076], ["Ga", 0.5034, 0.5062, 0.6078], ["Ga", 0.6642, 0.8328, 0.6082], ["Ga", 0.4975, 0.9989, 0.6061], ["Ga", 0.6604, 0.3294, 0.6085], ["Ga", 0.8347, 0.6702, 0.6111], ["Ga", 0.8266, 0.1647, 0.6091], ["N", 0.1596, 0.6655, 0.5963], ["N", 0.3286, 0.001, 0.5953], ["N", 0.1614, 0.1651, 0.5934], ["N", 0.3305, 0.503, 0.5974], ["N", 0.497, 0.8305, 0.5944], ["N", 0.4951, 0.335, 0.5943], ["N", 0.6689, 0.6692, 0.5943], ["N", 0.8302, 0.0003, 0.5947], ["N", 0.6635, 0.1659, 0.5935], ["N", 0.8288, 0.4995, 0.5967], ["N", 0.9987, 0.8319, 0.5944], ["N", 0.9933, 0.3306, 0.5945], ["Ga", 0.1655, 0.6663, 0.5534], ["Ga", 0.332, 0.9999, 0.5525], ["Ga", 0.1661, 0.1665, 0.5517], ["Ga", 0.3331, 0.5009, 0.5533], ["Ga", 0.4997, 0.8322, 0.5523], ["Ga", 0.4997, 0.3335, 0.5522], ["Ga", 0.668, 0.6673, 0.5524], ["Ga", 0.8328, 0.0004, 0.5524], ["Ga", 0.667, 0.167, 0.5519], ["Ga", 0.8331, 0.5005, 0.5535], ["Ga", 0.9998, 0.8324, 0.5524], ["Ga", 0.9985, 0.3329, 0.5525], ["N", 0.0, 0.5, 0.5385], ["N", 0.1667, 0.8333, 0.5385], ["N", 0.0, 0.0, 0.5385], ["N", 0.1667, 0.3333, 0.5385], ["N", 0.3333, 0.6667, 0.5385], ["N", 0.3333, 0.1667, 0.5385], ["N", 0.5, 0.5, 0.5385], ["N", 0.6667, 0.8333, 0.5385], ["N", 0.5, 0.0, 0.5385], ["N", 0.6667, 0.3333, 0.5385], ["N", 0.8333, 0.6667, 0.5385], ["N", 0.8333, 0.1667, 0.5385], ["Ga", 0.0, 0.5, 0.4961], ["Ga", 0.1667, 0.8333, 0.4961], ["Ga", 0.0, 0.0, 0.4961], ["Ga", 0.1667, 0.3333, 0.4961], ["Ga", 0.3333, 0.6667, 0.4961], ["Ga", 0.3333, 0.1667, 0.4961], ["Ga", 0.5, 0.5, 0.4961], ["Ga", 0.6667, 0.8333, 0.4961], ["Ga", 0.5, 0.0, 0.4961], ["Ga", 0.6667, 0.3333, 0.4961], ["Ga", 0.8333, 0.6667, 0.4961], ["Ga", 0.8333, 0.1667, 0.4961], ["N", 0.1667, 0.6667, 0.4822], ["N", 0.3333, 1.0, 0.4822], ["N", 0.1667, 0.1667, 0.4822], ["N", 0.3333, 0.5, 0.4822], ["N", 0.5, 0.8333, 0.4822], ["N", 0.5, 0.3333, 0.4822], ["N", 0.6667, 0.6667, 0.4822], ["N", 0.8333, 1.0, 0.4822], ["N", 0.6667, 0.1667, 0.4822], ["N", 0.8333, 0.5, 0.4822], ["N", 0.0, 0.8333, 0.4822], ["N", 1.0, 0.3333, 0.4822], ["Ga", 0.1667, 0.6667, 0.4397], ["Ga", 0.3333, 1.0, 0.4397], ["Ga", 0.1667, 0.1667, 0.4397], ["Ga", 0.3333, 0.5, 0.4397], ["Ga", 0.5, 0.8333, 0.4397], ["Ga", 0.5, 0.3333, 0.4397], ["Ga", 0.6667, 0.6667, 0.4397], ["Ga", 0.8333, 1.0, 0.4397], ["Ga", 0.6667, 0.1667, 0.4397], ["Ga", 0.8333, 0.5, 0.4397], ["Ga", 0.0, 0.8333, 0.4397], ["Ga", 1.0, 0.3333, 0.4397], ["N", 0.0, 0.5, 0.4258], ["N", 0.1667, 0.8333, 0.4258], ["N", 0.0, 0.0, 0.4258], ["N", 0.1667, 0.3333, 0.4258], ["N", 0.3333, 0.6667, 0.4258], ["N", 0.3333, 0.1667, 0.4258], ["N", 0.5, 0.5, 0.4258], ["N", 0.6667, 0.8333, 0.4258], ["N", 0.5, 0.0, 0.4258], ["N", 0.6667, 0.3333, 0.4258], ["N", 0.8333, 0.6667, 0.4258], ["N", 0.8333, 0.1667, 0.4258], ["Ga", 0.0, 0.5, 0.3834], ["Ga", 0.1667, 0.8333, 0.3834], ["Ga", 0.0, 0.0, 0.3834], ["Ga", 0.1667, 0.3333, 0.3834], ["Ga", 0.3333, 0.6667, 0.3834], ["Ga", 0.3333, 0.1667, 0.3834], ["Ga", 0.5, 0.5, 0.3834], ["Ga", 0.6667, 0.8333, 0.3834], ["Ga", 0.5, 0.0, 0.3834], ["Ga", 0.6667, 0.3333, 0.3834], ["Ga", 0.8333, 0.6667, 0.3834], ["Ga", 0.8333, 0.1667, 0.3834], ["N", 0.1667, 0.6667, 0.3695], ["N", 0.3333, 1.0, 0.3695], ["N", 0.1667, 0.1667, 0.3695], ["N", 0.3333, 0.5, 0.3695], ["N", 0.5, 0.8333, 0.3695], ["N", 0.5, 0.3333, 0.3695], ["N", 0.6667, 0.6667, 0.3695], ["N", 0.8333, 1.0, 0.3695], ["N", 0.6667, 0.1667, 0.3695], ["N", 0.8333, 0.5, 0.3695], ["N", 0.0, 0.8333, 0.3695], ["N", 1.0, 0.3333, 0.3695], ["H", 0.3333, 1.0, 0.3474], ["H", 0.1667, 0.1667, 0.3474], ["H", 0.3333, 0.5, 0.3474], ["H", 0.5, 0.8333, 0.3474], ["H", 0.6667, 0.6667, 0.3474], ["H", 0.6667, 0.1667, 0.3474], ["H", 0.8333, 0.5, 0.3474], ["H", 0.0, 0.8333, 0.3474], ["H", 1.0, 0.3333, 0.3474], ["Ga", 0.9984, 0.5026, 0.9998], ["Ga", 0.1647, 0.8374, 0.0052], ["Ga", 0.0054, 0.0087, 0.9976], ["Ga", 0.1724, 0.3411, 0.001], ["Ga", 0.3385, 0.6737, 0.0028], ["Ga", 0.3366, 0.1761, 0.996], ["Ga", 0.5042, 0.5021, 0.0018], ["Ga", 0.6697, 0.8337, 0.0007], ["Ga", 0.5088, 0.0047, 0.0003], ["Ga", 0.6632, 0.3339, 0.9997], ["Ga", 0.844, 0.6702, 0.9974], ["Ga", 0.8336, 0.1708, 0.0011], ["N", 0.1666, 0.6704, 0.0135], ["N", 0.3365, 0.0054, 0.0107], ["N", 0.1711, 0.173, 0.0129], ["N", 0.3373, 0.5058, 0.0151], ["N", 0.5042, 0.8383, 0.0155], ["N", 0.4967, 0.3333, 0.0149], ["N", 0.6756, 0.6681, 0.0131], ["N", 0.8378, 0.004, 0.0127], ["N", 0.6688, 0.1696, 0.0153], ["N", 0.8335, 0.501, 0.0137], ["N", 0.0019, 0.8427, 0.0142], ["N", 0.0039, 0.3385, 0.0139], ["Ga", 0.1661, 0.6658, 0.057], ["Ga", 0.3356, 0.003, 0.056], ["Ga", 0.1677, 0.1673, 0.0556], ["Ga", 0.334, 0.4999, 0.057], ["Ga", 0.5013, 0.8345, 0.0571], ["Ga", 0.4994, 0.3327, 0.0564], ["Ga", 0.6683, 0.6666, 0.0559], ["Ga", 0.8344, 0.0007, 0.0558], ["Ga", 0.6673, 0.1676, 0.0568], ["Ga", 0.8326, 0.4999, 0.0559], ["Ga", 0.9982, 0.8343, 0.0567], ["Ga", 0.0005, 0.3339, 0.0564], ["N", 0.0, 0.5, 0.0702], ["N", 0.1667, 0.8333, 0.0702], ["N", 0.0, 0.0, 0.0702], ["N", 0.1667, 0.3333, 0.0702], ["N", 0.3333, 0.6667, 0.0702], ["N", 0.3333, 0.1667, 0.0702], ["N", 0.5, 0.5, 0.0702], ["N", 0.6667, 0.8333, 0.0702], ["N", 0.5, 0.0, 0.0702], ["N", 0.6667, 0.3333, 0.0702], ["N", 0.8333, 0.6667, 0.0702], ["N", 0.8333, 0.1667, 0.0702], ["Ga", 0.0, 0.5, 0.1127], ["Ga", 0.1667, 0.8333, 0.1127], ["Ga", 0.0, 0.0, 0.1127], ["Ga", 0.1667, 0.3333, 0.1127], ["Ga", 0.3333, 0.6667, 0.1127], ["Ga", 0.3333, 0.1667, 0.1127], ["Ga", 0.5, 0.5, 0.1127], ["Ga", 0.6667, 0.8333, 0.1127], ["Ga", 0.5, 0.0, 0.1127], ["Ga", 0.6667, 0.3333, 0.1127], ["Ga", 0.8333, 0.6667, 0.1127], ["Ga", 0.8333, 0.1667, 0.1127], ["N", 0.1667, 0.6667, 0.1266], ["N", 0.3333, 1.0, 0.1266], ["N", 0.1667, 0.1667, 0.1266], ["N", 0.3333, 0.5, 0.1266], ["N", 0.5, 0.8333, 0.1266], ["N", 0.5, 0.3333, 0.1266], ["N", 0.6667, 0.6667, 0.1266], ["N", 0.8333, 1.0, 0.1266], ["N", 0.6667, 0.1667, 0.1266], ["N", 0.8333, 0.5, 0.1266], ["N", 0.0, 0.8333, 0.1266], ["N", 1.0, 0.3333, 0.1266], ["Ga", 0.1667, 0.6667, 0.1691], ["Ga", 0.3333, 1.0, 0.1691], ["Ga", 0.1667, 0.1667, 0.1691], ["Ga", 0.3333, 0.5, 0.1691], ["Ga", 0.5, 0.8333, 0.1691], ["Ga", 0.5, 0.3333, 0.1691], ["Ga", 0.6667, 0.6667, 0.1691], ["Ga", 0.8333, 1.0, 0.1691], ["Ga", 0.6667, 0.1667, 0.1691], ["Ga", 0.8333, 0.5, 0.1691], ["Ga", 0.0, 0.8333, 0.1691], ["Ga", 1.0, 0.3333, 0.1691], ["N", 0.0, 0.5, 0.1829], ["N", 0.1667, 0.8333, 0.1829], ["N", 0.0, 0.0, 0.1829], ["N", 0.1667, 0.3333, 0.1829], ["N", 0.3333, 0.6667, 0.1829], ["N", 0.3333, 0.1667, 0.1829], ["N", 0.5, 0.5, 0.1829], ["N", 0.6667, 0.8333, 0.1829], ["N", 0.5, 0.0, 0.1829], ["N", 0.6667, 0.3333, 0.1829], ["N", 0.8333, 0.6667, 0.1829], ["N", 0.8333, 0.1667, 0.1829], ["Ga", 0.0, 0.5, 0.2254], ["Ga", 0.1667, 0.8333, 0.2254], ["Ga", 0.0, 0.0, 0.2254], ["Ga", 0.1667, 0.3333, 0.2254], ["Ga", 0.3333, 0.6667, 0.2254], ["Ga", 0.3333, 0.1667, 0.2254], ["Ga", 0.5, 0.5, 0.2254], ["Ga", 0.6667, 0.8333, 0.2254], ["Ga", 0.5, 0.0, 0.2254], ["Ga", 0.6667, 0.3333, 0.2254], ["Ga", 0.8333, 0.6667, 0.2254], ["Ga", 0.8333, 0.1667, 0.2254], ["N", 0.1667, 0.6667, 0.2393], ["N", 0.3333, 1.0, 0.2393], ["N", 0.1667, 0.1667, 0.2393], ["N", 0.3333, 0.5, 0.2393], ["N", 0.5, 0.8333, 0.2393], ["N", 0.5, 0.3333, 0.2393], ["N", 0.6667, 0.6667, 0.2393], ["N", 0.8333, 1.0, 0.2393], ["N", 0.6667, 0.1667, 0.2393], ["N", 0.8333, 0.5, 0.2393], ["N", 0.0, 0.8333, 0.2393], ["N", 1.0, 0.3333, 0.2393], ["H", 0.3333, 1.0, 0.2614], ["H", 0.1667, 0.1667, 0.2614], ["H", 0.3333, 0.5, 0.2614], ["H", 0.5, 0.8333, 0.2614], ["H", 0.6667, 0.6667, 0.2614], ["H", 0.6667, 0.1667, 0.2614], ["H", 0.8333, 0.5, 0.2614], ["H", 0.0, 0.8333, 0.2614], ["H", 1.0, 0.3333, 0.2614], ["Al", 0.9786, 0.1944, 0.7251], ["Ti", 0.8554, 0.1925, 0.7889], ["Al", 0.5798, 0.1434, 0.8318], ["O", 0.5977, 0.6956, 0.8089], ["Al", 0.6929, 0.6852, 0.669], ["O", 0.5532, 0.517, 0.6477], ["O", 0.7938, 0.6614, 0.7568], ["O", 0.7592, 0.8855, 0.8578], ["O", 0.8328, 0.5104, 0.7942], ["O", 0.3321, 0.4979, 0.8024], ["N", 0.6222, 0.3009, 0.9611], ["O", 0.9754, 0.1438, 0.6874], ["Ti", 0.6209, 0.1394, 0.6692], ["Al", 0.5291, 0.359, 0.8653], ["Al", 0.6713, 0.4912, 0.7733], ["Al", 0.395, 0.4519, 0.8941], ["Al", 0.5634, 0.0045, 0.8933], ["O", 0.1936, 0.5364, 0.8809], ["O", 0.9204, 0.5263, 0.734], ["O", 0.9179, 0.4248, 0.866], ["Ti", 0.1499, 0.3398, 0.8119], ["O", 0.8314, 0.8504, 0.6904], ["Al", 0.9641, 0.4994, 0.7735], ["O", 0.8981, 0.9111, 0.8064], ["Al", 0.966, 0.6053, 0.9367], ["O", 0.7543, 0.7237, 0.8957], ["O", 0.7046, 0.0245, 0.8025], ["O", 0.0078, 0.1683, 0.7947], ["Al", 0.7194, 0.547, 0.8979], ["O", 0.0047, 0.0747, 0.8968], ["O", 0.5528, 0.8429, 0.7577], ["O", 0.4694, 0.2068, 0.8461], ["Ti", 0.7347, 0.8759, 0.8171], ["O", 0.7101, 0.4834, 0.8605], ["Al", 0.539, 0.5097, 0.716], ["Al", 0.905, 0.9041, 0.8799], ["O", 0.8245, 0.4869, 0.9146], ["O", 0.6766, 0.8225, 0.6481], ["O", 0.4715, 0.7375, 0.8624], ["O", 0.6892, 0.2563, 0.7006], ["O", 0.4845, 0.9814, 0.646], ["O", 0.1069, 0.2946, 0.8489], ["O", 0.0029, 0.993, 0.647], ["Al", 0.6673, 0.1779, 0.9457], ["O", 0.1343, 0.2199, 0.7374], ["O", 0.1456, 0.0432, 0.6935], ["O", 0.7796, 0.1294, 0.6488], ["O", 0.2028, 0.9848, 0.9147], ["O", 0.7536, 0.2667, 0.8241], ["Al", 0.0057, 0.3426, 0.9472], ["O", 0.6743, 0.9882, 0.6975], ["O", 0.0322, 0.4086, 0.7995], ["O", 0.238, 0.1921, 0.806], ["O", 0.3212, 0.7195, 0.6494], ["Al", 0.1293, 0.1477, 0.6658], ["Ti", 0.4732, 0.951, 0.7777], ["O", 0.4451, 0.0573, 0.6925], ["N", 0.4371, 0.614, 0.9135], ["O", 0.9453, 0.3254, 0.7118], ["O", 0.4081, 0.8153, 0.8055], ["O", 0.5806, 0.0828, 0.7464], ["N", 0.6078, 0.2782, 0.6477], ["O", 0.4728, 0.0976, 0.7998], ["O", 0.9769, 0.3139, 0.9099], ["O", 0.8402, 0.2112, 0.9614], ["Al", 0.1007, 0.8156, 0.8404], ["O", 0.1408, 0.9099, 0.8082], ["N", 0.2384, 0.7982, 0.86], ["O", 0.327, 0.1983, 0.955], ["O", 0.1151, 0.2827, 0.6463], ["Ti", 0.3237, 0.8626, 0.6689], ["Al", 0.0799, 0.5958, 0.8703], ["Al", 0.413, 0.2265, 0.8075], ["Ti", 0.4414, 0.6354, 0.769], ["O", 0.3584, 0.6752, 0.963], ["O", 0.8539, 0.708, 0.6504], ["Al", 0.6656, 0.9886, 0.7355], ["Ti", 0.5074, 0.189, 0.7255], ["Ti", 0.4874, 0.3345, 0.6619], ["O", 0.8457, 0.3138, 0.7637], ["N", 0.5316, 0.4051, 0.9049], ["O", 0.1751, 0.38, 0.9601], ["N", 0.3933, 0.8589, 0.9101], ["Al", 0.007, 0.862, 0.6734], ["O", 0.6458, 0.3648, 0.7446], ["O", 0.3522, 0.1488, 0.7431], ["O", 0.0811, 0.6853, 0.9071], ["O", 0.6454, 0.9079, 0.9078], ["O", 0.2984, 0.7581, 0.704], ["O", 0.2352, 0.3037, 0.9058], ["O", 0.4629, 0.336, 0.7009], ["Al", 0.0752, 0.0372, 0.7949], ["O", 0.091, 0.9688, 0.7593], ["O", 0.9256, 0.6946, 0.9619], ["Al", 0.0762, 0.2603, 0.8866], ["Ti", 0.8257, 0.4605, 0.8331], ["O", 0.0211, 0.7786, 0.7059], ["Al", 0.4993, 0.339, 0.9433], ["O", 0.9845, 0.4535, 0.6495], ["Al", 0.4021, 0.8311, 0.843], ["O", 0.0225, 0.8692, 0.8649], ["O", 0.4701, 0.4723, 0.9621], ["Al", 0.8297, 0.3351, 0.8972], ["N", 0.6681, 0.1812, 0.906], ["Al", 0.1456, 0.8547, 0.7733], ["Al", 0.6221, 0.77, 0.8847], ["O", 0.5034, 0.6266, 0.6963], ["Al", 0.2301, 0.855, 0.8988], ["O", 0.0419, 0.0373, 0.9583], ["Al", 0.3418, 0.6159, 0.7028], ["O", 0.3086, 0.2083, 0.6475], ["O", 0.5216, 0.5378, 0.753], ["O", 0.2021, 0.4738, 0.6868], ["O", 0.3096, 0.8904, 0.7572], ["O", 0.0098, 0.4986, 0.9588], ["Al", 0.4868, 0.5181, 0.8198], ["O", 0.6485, 0.8155, 0.9617], ["O", 0.102, 0.6777, 0.768], ["Ti", 0.0345, 0.3596, 0.6737], ["N", 0.5497, 0.409, 0.8042], ["Ti", 0.7993, 0.9809, 0.6732], ["Ti", 0.5201, 0.8311, 0.9411], ["Ti", 0.8629, 0.6511, 0.7227], ["Al", 0.3443, 0.684, 0.8919], ["Al", 0.8064, 0.3483, 0.7281], ["O", 0.837, 0.088, 0.7492], ["O", 0.5406, 0.0015, 0.8544], ["O", 0.5526, 0.0026, 0.9608], ["Al", 0.3512, 0.5232, 0.9481], ["N", 0.3048, 0.5998, 0.7441], ["O", 0.4407, 0.4556, 0.8565], ["O", 0.7048, 0.5756, 0.6985], ["Ti", 0.1592, 0.1058, 0.9282], ["Al", 0.1797, 0.0946, 0.7306], ["O", 0.9973, 0.6296, 0.8383], ["O", 0.1654, 0.8571, 0.6518], ["Al", 0.2366, 0.7186, 0.7408]]}, "structure_after_r2scan": {"lattice_angstrom": [[9.567, 5.524, 0.0], [-9.567, 5.524, 0.0], [0.0, 0.0, 46.087]], "sites_fractional": [["Ga", 0.995, 0.4928, 0.6108], ["Ga", 0.1621, 0.8321, 0.6101], ["Ga", 0.9969, 0.995, 0.6068], ["Ga", 0.1596, 0.327, 0.6081], ["Ga", 0.3295, 0.6698, 0.6107], ["Ga", 0.3274, 0.167, 0.6078], ["Ga", 0.5042, 0.504, 0.608], ["Ga", 0.6647, 0.8304, 0.6084], ["Ga", 0.4974, 0.9966, 0.6064], ["Ga", 0.6603, 0.3263, 0.609], ["Ga", 0.835, 0.6679, 0.611], ["Ga", 0.8268, 0.162, 0.6093], ["N", 0.1603, 0.6637, 0.5962], ["N", 0.3289, 0.9993, 0.5954], ["N", 0.1621, 0.1635, 0.5934], ["N", 0.3309, 0.5004, 0.5975], ["N", 0.4978, 0.8289, 0.5944], ["N", 0.4957, 0.333, 0.5944], ["N", 0.6695, 0.6673, 0.5943], ["N", 0.8309, 0.998, 0.5948], ["N", 0.6637, 0.1634, 0.5937], ["N", 0.8293, 0.4969, 0.5969], ["N", 0.9992, 0.8298, 0.5943], ["N", 0.9938, 0.3284, 0.5946], ["Ga", 0.1654, 0.6661, 0.5534], ["Ga", 0.332, 0.9998, 0.5527], ["Ga", 0.1662, 0.1664, 0.5518], ["Ga", 0.3331, 0.5006, 0.5534], ["Ga", 0.4998, 0.8322, 0.5524], ["Ga", 0.4997, 0.3333, 0.5524], ["Ga", 0.668, 0.6671, 0.5525], ["Ga", 0.8329, 0.0002, 0.5526], ["Ga", 0.667, 0.1668, 0.5521], ["Ga", 0.8332, 0.5001, 0.5537], ["Ga", 0.9999, 0.8322, 0.5525], ["Ga", 0.9986, 0.3327, 0.5527], ["N", 0.0, 0.5, 0.5385], ["N", 0.1667, 0.8333, 0.5385], ["N", 0.0, 0.0, 0.5385], ["N", 0.1667, 0.3333, 0.5385], ["N", 0.3333, 0.6667, 0.5385], ["N", 0.3333, 0.1667, 0.5385], ["N", 0.5, 0.5, 0.5385], ["N", 0.6667, 0.8333, 0.5385], ["N", 0.5, 0.0, 0.5385], ["N", 0.6667, 0.3333, 0.5385], ["N", 0.8333, 0.6667, 0.5385], ["N", 0.8333, 0.1667, 0.5385], ["Ga", 0.0, 0.5, 0.4961], ["Ga", 0.1667, 0.8333, 0.4961], ["Ga", 0.0, 0.0, 0.4961], ["Ga", 0.1667, 0.3333, 0.4961], ["Ga", 0.3333, 0.6667, 0.4961], ["Ga", 0.3333, 0.1667, 0.4961], ["Ga", 0.5, 0.5, 0.4961], ["Ga", 0.6667, 0.8333, 0.4961], ["Ga", 0.5, 0.0, 0.4961], ["Ga", 0.6667, 0.3333, 0.4961], ["Ga", 0.8333, 0.6667, 0.4961], ["Ga", 0.8333, 0.1667, 0.4961], ["N", 0.1667, 0.6667, 0.4822], ["N", 0.3333, 1.0, 0.4822], ["N", 0.1667, 0.1667, 0.4822], ["N", 0.3333, 0.5, 0.4822], ["N", 0.5, 0.8333, 0.4822], ["N", 0.5, 0.3333, 0.4822], ["N", 0.6667, 0.6667, 0.4822], ["N", 0.8333, 1.0, 0.4822], ["N", 0.6667, 0.1667, 0.4822], ["N", 0.8333, 0.5, 0.4822], ["N", 0.0, 0.8333, 0.4822], ["N", 1.0, 0.3333, 0.4822], ["Ga", 0.1667, 0.6667, 0.4397], ["Ga", 0.3333, 1.0, 0.4397], ["Ga", 0.1667, 0.1667, 0.4397], ["Ga", 0.3333, 0.5, 0.4397], ["Ga", 0.5, 0.8333, 0.4397], ["Ga", 0.5, 0.3333, 0.4397], ["Ga", 0.6667, 0.6667, 0.4397], ["Ga", 0.8333, 1.0, 0.4397], ["Ga", 0.6667, 0.1667, 0.4397], ["Ga", 0.8333, 0.5, 0.4397], ["Ga", 0.0, 0.8333, 0.4397], ["Ga", 1.0, 0.3333, 0.4397], ["N", 0.0, 0.5, 0.4258], ["N", 0.1667, 0.8333, 0.4258], ["N", 0.0, 0.0, 0.4258], ["N", 0.1667, 0.3333, 0.4258], ["N", 0.3333, 0.6667, 0.4258], ["N", 0.3333, 0.1667, 0.4258], ["N", 0.5, 0.5, 0.4258], ["N", 0.6667, 0.8333, 0.4258], ["N", 0.5, 0.0, 0.4258], ["N", 0.6667, 0.3333, 0.4258], ["N", 0.8333, 0.6667, 0.4258], ["N", 0.8333, 0.1667, 0.4258], ["Ga", 0.0, 0.5, 0.3834], ["Ga", 0.1667, 0.8333, 0.3834], ["Ga", 0.0, 0.0, 0.3834], ["Ga", 0.1667, 0.3333, 0.3834], ["Ga", 0.3333, 0.6667, 0.3834], ["Ga", 0.3333, 0.1667, 0.3834], ["Ga", 0.5, 0.5, 0.3834], ["Ga", 0.6667, 0.8333, 0.3834], ["Ga", 0.5, 0.0, 0.3834], ["Ga", 0.6667, 0.3333, 0.3834], ["Ga", 0.8333, 0.6667, 0.3834], ["Ga", 0.8333, 0.1667, 0.3834], ["N", 0.1667, 0.6667, 0.3695], ["N", 0.3333, 1.0, 0.3695], ["N", 0.1667, 0.1667, 0.3695], ["N", 0.3333, 0.5, 0.3695], ["N", 0.5, 0.8333, 0.3695], ["N", 0.5, 0.3333, 0.3695], ["N", 0.6667, 0.6667, 0.3695], ["N", 0.8333, 1.0, 0.3695], ["N", 0.6667, 0.1667, 0.3695], ["N", 0.8333, 0.5, 0.3695], ["N", 0.0, 0.8333, 0.3695], ["N", 1.0, 0.3333, 0.3695], ["H", 0.3333, 1.0, 0.3474], ["H", 0.1667, 0.1667, 0.3474], ["H", 0.3333, 0.5, 0.3474], ["H", 0.5, 0.8333, 0.3474], ["H", 0.6667, 0.6667, 0.3474], ["H", 0.6667, 0.1667, 0.3474], ["H", 0.8333, 0.5, 0.3474], ["H", 0.0, 0.8333, 0.3474], ["H", 1.0, 0.3333, 0.3474], ["Ga", 0.9987, 0.5009, 0.9996], ["Ga", 0.1645, 0.8354, 0.0047], ["Ga", 0.0059, 0.007, 0.9975], ["Ga", 0.173, 0.3395, 0.0008], ["Ga", 0.3389, 0.6719, 0.0023], ["Ga", 0.3364, 0.174, 0.996], ["Ga", 0.5048, 0.5003, 0.0016], ["Ga", 0.6703, 0.8325, 0.0003], ["Ga", 0.5088, 0.0028, 0.9999], ["Ga", 0.6631, 0.3315, 0.9993], ["Ga", 0.8447, 0.6689, 0.9973], ["Ga", 0.8338, 0.1693, 0.0011], ["N", 0.1673, 0.6689, 0.0134], ["N", 0.3366, 0.0037, 0.0108], ["N", 0.1715, 0.1716, 0.013], ["N", 0.338, 0.5044, 0.0149], ["N", 0.5044, 0.8366, 0.0152], ["N", 0.4971, 0.3318, 0.0149], ["N", 0.6758, 0.6667, 0.013], ["N", 0.8381, 0.0027, 0.0127], ["N", 0.6691, 0.1677, 0.0153], ["N", 0.834, 0.4993, 0.0136], ["N", 0.0022, 0.8411, 0.0142], ["N", 0.0045, 0.3372, 0.0139], ["Ga", 0.1662, 0.6657, 0.0568], ["Ga", 0.3355, 0.0028, 0.0557], ["Ga", 0.1677, 0.1671, 0.0555], ["Ga", 0.334, 0.4999, 0.0568], ["Ga", 0.5013, 0.8344, 0.0568], ["Ga", 0.4994, 0.3326, 0.0563], ["Ga", 0.6684, 0.6664, 0.0557], ["Ga", 0.8344, 0.0006, 0.0556], ["Ga", 0.6672, 0.1674, 0.0566], ["Ga", 0.8326, 0.4996, 0.0557], ["Ga", 0.9982, 0.8343, 0.0565], ["Ga", 0.0005, 0.3338, 0.0563], ["N", 0.0, 0.5, 0.0702], ["N", 0.1667, 0.8333, 0.0702], ["N", 0.0, 0.0, 0.0702], ["N", 0.1667, 0.3333, 0.0702], ["N", 0.3333, 0.6667, 0.0702], ["N", 0.3333, 0.1667, 0.0702], ["N", 0.5, 0.5, 0.0702], ["N", 0.6667, 0.8333, 0.0702], ["N", 0.5, 0.0, 0.0702], ["N", 0.6667, 0.3333, 0.0702], ["N", 0.8333, 0.6667, 0.0702], ["N", 0.8333, 0.1667, 0.0702], ["Ga", 0.0, 0.5, 0.1127], ["Ga", 0.1667, 0.8333, 0.1127], ["Ga", 0.0, 0.0, 0.1127], ["Ga", 0.1667, 0.3333, 0.1127], ["Ga", 0.3333, 0.6667, 0.1127], ["Ga", 0.3333, 0.1667, 0.1127], ["Ga", 0.5, 0.5, 0.1127], ["Ga", 0.6667, 0.8333, 0.1127], ["Ga", 0.5, 0.0, 0.1127], ["Ga", 0.6667, 0.3333, 0.1127], ["Ga", 0.8333, 0.6667, 0.1127], ["Ga", 0.8333, 0.1667, 0.1127], ["N", 0.1667, 0.6667, 0.1266], ["N", 0.3333, 1.0, 0.1266], ["N", 0.1667, 0.1667, 0.1266], ["N", 0.3333, 0.5, 0.1266], ["N", 0.5, 0.8333, 0.1266], ["N", 0.5, 0.3333, 0.1266], ["N", 0.6667, 0.6667, 0.1266], ["N", 0.8333, 1.0, 0.1266], ["N", 0.6667, 0.1667, 0.1266], ["N", 0.8333, 0.5, 0.1266], ["N", 0.0, 0.8333, 0.1266], ["N", 1.0, 0.3333, 0.1266], ["Ga", 0.1667, 0.6667, 0.1691], ["Ga", 0.3333, 1.0, 0.1691], ["Ga", 0.1667, 0.1667, 0.1691], ["Ga", 0.3333, 0.5, 0.1691], ["Ga", 0.5, 0.8333, 0.1691], ["Ga", 0.5, 0.3333, 0.1691], ["Ga", 0.6667, 0.6667, 0.1691], ["Ga", 0.8333, 1.0, 0.1691], ["Ga", 0.6667, 0.1667, 0.1691], ["Ga", 0.8333, 0.5, 0.1691], ["Ga", 0.0, 0.8333, 0.1691], ["Ga", 1.0, 0.3333, 0.1691], ["N", 0.0, 0.5, 0.1829], ["N", 0.1667, 0.8333, 0.1829], ["N", 0.0, 0.0, 0.1829], ["N", 0.1667, 0.3333, 0.1829], ["N", 0.3333, 0.6667, 0.1829], ["N", 0.3333, 0.1667, 0.1829], ["N", 0.5, 0.5, 0.1829], ["N", 0.6667, 0.8333, 0.1829], ["N", 0.5, 0.0, 0.1829], ["N", 0.6667, 0.3333, 0.1829], ["N", 0.8333, 0.6667, 0.1829], ["N", 0.8333, 0.1667, 0.1829], ["Ga", 0.0, 0.5, 0.2254], ["Ga", 0.1667, 0.8333, 0.2254], ["Ga", 0.0, 0.0, 0.2254], ["Ga", 0.1667, 0.3333, 0.2254], ["Ga", 0.3333, 0.6667, 0.2254], ["Ga", 0.3333, 0.1667, 0.2254], ["Ga", 0.5, 0.5, 0.2254], ["Ga", 0.6667, 0.8333, 0.2254], ["Ga", 0.5, 0.0, 0.2254], ["Ga", 0.6667, 0.3333, 0.2254], ["Ga", 0.8333, 0.6667, 0.2254], ["Ga", 0.8333, 0.1667, 0.2254], ["N", 0.1667, 0.6667, 0.2393], ["N", 0.3333, 1.0, 0.2393], ["N", 0.1667, 0.1667, 0.2393], ["N", 0.3333, 0.5, 0.2393], ["N", 0.5, 0.8333, 0.2393], ["N", 0.5, 0.3333, 0.2393], ["N", 0.6667, 0.6667, 0.2393], ["N", 0.8333, 1.0, 0.2393], ["N", 0.6667, 0.1667, 0.2393], ["N", 0.8333, 0.5, 0.2393], ["N", 0.0, 0.8333, 0.2393], ["N", 1.0, 0.3333, 0.2393], ["H", 0.3333, 1.0, 0.2614], ["H", 0.1667, 0.1667, 0.2614], ["H", 0.3333, 0.5, 0.2614], ["H", 0.5, 0.8333, 0.2614], ["H", 0.6667, 0.6667, 0.2614], ["H", 0.6667, 0.1667, 0.2614], ["H", 0.8333, 0.5, 0.2614], ["H", 0.0, 0.8333, 0.2614], ["H", 1.0, 0.3333, 0.2614], ["Al", 0.9795, 0.1866, 0.7252], ["Ti", 0.8546, 0.1813, 0.7891], ["Al", 0.5801, 0.1343, 0.832], ["O", 0.5982, 0.6864, 0.8095], ["Al", 0.6944, 0.6808, 0.6693], ["O", 0.5551, 0.5123, 0.6476], ["O", 0.7946, 0.6505, 0.7572], ["O", 0.759, 0.8773, 0.8585], ["O", 0.8357, 0.4996, 0.7944], ["O", 0.3324, 0.4866, 0.8022], ["N", 0.6212, 0.2949, 0.9609], ["O", 0.9759, 0.1368, 0.6874], ["Ti", 0.6195, 0.1327, 0.6697], ["Al", 0.5288, 0.3498, 0.8652], ["Al", 0.6762, 0.4806, 0.7741], ["Al", 0.3937, 0.4431, 0.8937], ["Al", 0.5632, 0.9962, 0.893], ["O", 0.1928, 0.5285, 0.8816], ["O", 0.925, 0.5183, 0.7341], ["O", 0.9185, 0.4141, 0.8659], ["Ti", 0.1507, 0.3298, 0.8123], ["O", 0.8331, 0.8467, 0.6901], ["Al", 0.969, 0.4906, 0.7741], ["O", 0.8983, 0.9024, 0.8067], ["Al", 0.9653, 0.5994, 0.9366], ["O", 0.7533, 0.7136, 0.8959], ["O", 0.7051, 0.0119, 0.8023], ["O", 0.0086, 0.1597, 0.7949], ["Al", 0.718, 0.5371, 0.8981], ["O", 0.0042, 0.0663, 0.8972], ["O", 0.5516, 0.8342, 0.7574], ["O", 0.4692, 0.1966, 0.8464], ["Ti", 0.7346, 0.8659, 0.8178], ["O", 0.7101, 0.4728, 0.8611], ["Al", 0.5421, 0.5068, 0.7163], ["Al", 0.9036, 0.8946, 0.8805], ["O", 0.8247, 0.4785, 0.9146], ["O", 0.6777, 0.8178, 0.6482], ["O", 0.4707, 0.73, 0.8626], ["O", 0.6912, 0.2504, 0.7008], ["O", 0.4822, 0.9765, 0.646], ["O", 0.1056, 0.2836, 0.8494], ["O", 0.0062, 0.9882, 0.6468], ["Al", 0.6667, 0.1721, 0.9453], ["O", 0.1356, 0.2132, 0.7372], ["O", 0.1456, 0.0362, 0.6936], ["O", 0.7778, 0.1229, 0.6487], ["O", 0.2034, 0.9796, 0.9144], ["O", 0.7543, 0.2557, 0.8238], ["Al", 0.0061, 0.3379, 0.9472], ["O", 0.6732, 0.9814, 0.6977], ["O", 0.0376, 0.4025, 0.7999], ["O", 0.2386, 0.1824, 0.8064], ["O", 0.3207, 0.7129, 0.6492], ["Al", 0.1299, 0.1418, 0.6661], ["Ti", 0.4742, 0.9416, 0.7778], ["O", 0.4478, 0.053, 0.693], ["N", 0.4396, 0.6079, 0.913], ["O", 0.9467, 0.3175, 0.7117], ["O", 0.4065, 0.8033, 0.8053], ["O", 0.5823, 0.0745, 0.7469], ["N", 0.6065, 0.2726, 0.648], ["O", 0.4737, 0.0885, 0.7999], ["O", 0.9765, 0.3054, 0.9102], ["O", 0.8404, 0.2073, 0.9614], ["Al", 0.0995, 0.8068, 0.841], ["O", 0.1399, 0.9001, 0.8087], ["N", 0.238, 0.7883, 0.8604], ["O", 0.3261, 0.1934, 0.9551], ["O", 0.1141, 0.2762, 0.6463], ["Ti", 0.3224, 0.854, 0.6688], ["Al", 0.0792, 0.5872, 0.8705], ["Al", 0.4135, 0.2168, 0.8078], ["Ti", 0.439, 0.626, 0.7692], ["O", 0.3585, 0.6698, 0.9627], ["O", 0.8543, 0.7035, 0.6502], ["Al", 0.6657, 0.9796, 0.7357], ["Ti", 0.5099, 0.183, 0.726], ["Ti", 0.4883, 0.3311, 0.6625], ["O", 0.8502, 0.3059, 0.764], ["N", 0.5297, 0.396, 0.9048], ["O", 0.176, 0.3764, 0.96], ["N", 0.3937, 0.8528, 0.9106], ["Al", 0.0075, 0.8562, 0.6737], ["O", 0.6507, 0.3568, 0.745], ["O", 0.3537, 0.1433, 0.7431], ["O", 0.0806, 0.6786, 0.9072], ["O", 0.6437, 0.8988, 0.9078], ["O", 0.3007, 0.7521, 0.7042], ["O", 0.2345, 0.2953, 0.9059], ["O", 0.467, 0.3327, 0.7015], ["Al", 0.0759, 0.028, 0.7955], ["O", 0.093, 0.9615, 0.7597], ["O", 0.9271, 0.6901, 0.962], ["Al", 0.0751, 0.2512, 0.8869], ["Ti", 0.825, 0.4497, 0.8333], ["O", 0.0207, 0.769, 0.7055], ["Al", 0.4979, 0.3328, 0.9432], ["O", 0.9885, 0.4503, 0.6496], ["Al", 0.4017, 0.8219, 0.8427], ["O", 0.0225, 0.8623, 0.8653], ["O", 0.471, 0.4682, 0.962], ["Al", 0.8302, 0.3273, 0.8971], ["N", 0.6688, 0.173, 0.9057], ["Al", 0.1465, 0.8467, 0.7737], ["Al", 0.6194, 0.7586, 0.8852], ["O", 0.506, 0.6226, 0.6963], ["Al", 0.2296, 0.8476, 0.8989], ["O", 0.0409, 0.0325, 0.9584], ["Al", 0.3441, 0.6106, 0.7031], ["O", 0.3096, 0.205, 0.6477], ["O", 0.5217, 0.5328, 0.7532], ["O", 0.2064, 0.4681, 0.6867], ["O", 0.3104, 0.8836, 0.7572], ["O", 0.0101, 0.4937, 0.9588], ["Al", 0.4874, 0.5081, 0.8195], ["O", 0.6494, 0.8114, 0.9616], ["O", 0.1035, 0.6699, 0.7685], ["Ti", 0.0375, 0.3561, 0.674], ["N", 0.5515, 0.3989, 0.8044], ["Ti", 0.7994, 0.9766, 0.6733], ["Ti", 0.5192, 0.8257, 0.9407], ["Ti", 0.8648, 0.6407, 0.7232], ["Al", 0.3437, 0.6773, 0.8918], ["Al", 0.8084, 0.3401, 0.7285], ["O", 0.8376, 0.0785, 0.749], ["O", 0.5403, 0.9916, 0.8543], ["O", 0.5521, 0.9979, 0.9607], ["Al", 0.3528, 0.519, 0.9476], ["N", 0.3042, 0.5923, 0.7441], ["O", 0.4408, 0.4465, 0.8563], ["O", 0.7071, 0.5714, 0.6988], ["Ti", 0.1584, 0.0995, 0.9281], ["Al", 0.1807, 0.0874, 0.7309], ["O", 0.9942, 0.6214, 0.8391], ["O", 0.1659, 0.8511, 0.6516], ["Al", 0.2373, 0.7123, 0.7409]]}, "definitions": "The barrier for holes is the channel's valence edge less the insulator's, and that for electrons is the insulator's conduction edge less the channel's. By our own rule, the glass's valence edge passes over one filled level for every 20 anions, which in oxides usually puts it 0.2 to 0.7 eV under the highest, and with nitrogen can put it further. Its conduction edge passes over up to as many empty levels that are spread over fewer than ten atoms.", "run_times": ["r²SCAN and HSE06 on the channel's crystal (4 atoms): 11 s on 16 vCPUs (Intel Xeon).", "melt, quench and vibrations of the glass with PET-MAD, 6 runs (121 atoms): 2,040 to 2,513 s each on 4 vCPUs (AMD EPYC).", "r²SCAN relaxation of the glass in the DFT code, 6 runs (121 atoms): 172 to 491 s each on 16 vCPUs (AMD EPYC, Intel Xeon).", "levels of the glass in the DFT code, once with HSE06 and twice with dielectric-dependent PBE0, 6 runs (121 atoms): 249 to 931 s each on 16 vCPUs (AMD EPYC, Intel Xeon).", "melt and quench of the insulator on the channel with PET-MAD, 10 runs (305 atoms): 1,387 to 2,086 s each on 16 vCPUs (AMD EPYC, Intel Xeon).", "r²SCAN relaxation of the stack in the DFT code, 10 runs (395 atoms): 350 to 659 s each on 16 vCPUs (AMD EPYC, Intel Xeon)."]}